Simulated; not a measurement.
{"material": "amorphous Nb₀.₈Ta₀.₂O₂.₅ on GaN", "family": "amorphous insulators on GaN and silicon carbide", "design": {"channel": "GaN", "host": "Nb", "guest": "Ta", "share": 0.2, "nitrogen": 0}, "what": "one periodic stack of amorphous Nb₀.₈Ta₀.₂O₂.₅ and GaN(0001), with two interfaces", "formula": "Ga120Nb24Ta6H18N120O84", "method": "Quenched from the melt with the learned potential PET-MAD, and partly relaxed in r²SCAN with the channel's inner planes held. The barriers use this stack's line-up, HSE06 edges for the channel, and dielectric-dependent PBE0 edges for the vibrating glass. The channel is two mirrored halves, whose backs are capped with hydrogen and face each other across a gap.", "check_against_measurements": {"summary": "Barriers for holes were compared with 18 photoemission values from three groups, mostly of simple oxides on GaN. A change of insulator within one group's values was 0.63 eV off, against 1.03 eV for predicting no change, but among the metal oxides alone it was hardly better than predicting no change. Barriers for electrons failed the same check (1.6 eV off, no better than no change), and oxynitrides, the interface's own dipole and the other properties are unchecked.", "properties": {"barrier for holes": {"bar": "missed, with an error in a change of 0.63 eV, where 0.5 was allowed and predicting no change gives 1.03", "least_change_taken_as_resolved": "0.65 eV"}}, "failed": {"barrier for electrons": "an error in a change of 1.63 eV, against a bar of 0.50 and 1.60 for predicting no change"}}, "known_limit": "Against 12 measured cases on GaN and SiC, ten of this method's conduction edges were within about 0.8 eV, as often high as low. MgO's was about 3 eV too low, and that of an oxide of Al and Ti 1.5 eV too high. So a change in the barrier for electrons between insulators was no better than predicting none.", "caveats": ["By our own rule, a cell is partly crystallised if its cations' strongest Bragg peak is over half a perfect crystal's. Glassy ones have 0.15 to 0.4 of it, and some lie between.", "The hybrid's gaps of these glasses can miss those of real films by about 2 eV either way. Silica's is 9.9 eV against a measured 8.9 (Afanas'ev and Stesmans, 2000), and MgO's barriers on GaN are 2.3 eV for holes and 0.1 for electrons, against a measured 1.2 and 2.8 (Supardan and colleagues, 2019)."], "quench_ps": 13.8, "partly_crystallised": false, "strongest_bragg_peak_of_the_cations": 0.234, "barriers_ev": {"electrons": 0.659, "holes": 1.311}, "r2scan_gap_at_one_k_point_ev": 2.43, "largest_force_left_ev_angstrom": 0.039, "structure_from_learned_potential": {"lattice_angstrom": [[9.567, 5.524, 0.0], [-9.567, 5.524, 0.0], [0.0, 0.0, 51.0]], "sites_fractional": [["Ga", 0.0033, 0.4993, 0.5528], ["Ga", 0.1681, 0.84, 0.5537], ["Ga", 0.996, 0.9998, 0.5498], ["Ga", 0.1663, 0.3346, 0.5492], ["Ga", 0.333, 0.6661, 0.5505], ["Ga", 0.3326, 0.1703, 0.5505], ["Ga", 0.5004, 0.5028, 0.5493], ["Ga", 0.6637, 0.8345, 0.5473], ["Ga", 0.5004, 0.0043, 0.5478], ["Ga", 0.6695, 0.3374, 0.5493], ["Ga", 0.8362, 0.6692, 0.5498], ["Ga", 0.8312, 0.1678, 0.5499], ["N", 0.1666, 0.6708, 0.5401], ["N", 0.3314, 0.0028, 0.5384], ["N", 0.1641, 0.1659, 0.5378], ["N", 0.3339, 0.5027, 0.537], ["N", 0.4965, 0.8335, 0.5368], ["N", 0.5011, 0.3354, 0.5376], ["N", 0.6676, 0.668, 0.5372], ["N", 0.8304, 0.0022, 0.5369], ["N", 0.6661, 0.1693, 0.5367], ["N", 0.84, 0.5045, 0.5381], ["N", 0.0039, 0.8362, 0.5381], ["N", 0.9992, 0.3342, 0.5376], ["Ga", 0.166, 0.6674, 0.5005], ["Ga", 0.3319, 0.9999, 0.4996], ["Ga", 0.1663, 0.1664, 0.4994], ["Ga", 0.3335, 0.5007, 0.499], ["Ga", 0.499, 0.8327, 0.4987], ["Ga", 0.5001, 0.3333, 0.4993], ["Ga", 0.6669, 0.6663, 0.4989], ["Ga", 0.8335, 0.001, 0.4989], ["Ga", 0.6671, 0.1672, 0.4988], ["Ga", 0.8352, 0.5008, 0.4997], ["Ga", 0.0013, 0.8338, 0.4997], ["Ga", 0.9998, 0.3339, 0.4995], ["N", 0.0, 0.5, 0.4867], ["N", 0.1667, 0.8333, 0.4867], ["N", 0.0, 0.0, 0.4867], ["N", 0.1667, 0.3333, 0.4867], ["N", 0.3333, 0.6667, 0.4867], ["N", 0.3333, 0.1667, 0.4867], ["N", 0.5, 0.5, 0.4867], ["N", 0.6667, 0.8333, 0.4867], ["N", 0.5, 0.0, 0.4867], ["N", 0.6667, 0.3333, 0.4867], ["N", 0.8333, 0.6667, 0.4867], ["N", 0.8333, 0.1667, 0.4867], ["Ga", 0.0, 0.5, 0.4483], ["Ga", 0.1667, 0.8333, 0.4483], ["Ga", 0.0, 0.0, 0.4483], ["Ga", 0.1667, 0.3333, 0.4483], ["Ga", 0.3333, 0.6667, 0.4483], ["Ga", 0.3333, 0.1667, 0.4483], ["Ga", 0.5, 0.5, 0.4483], ["Ga", 0.6667, 0.8333, 0.4483], ["Ga", 0.5, 0.0, 0.4483], ["Ga", 0.6667, 0.3333, 0.4483], ["Ga", 0.8333, 0.6667, 0.4483], ["Ga", 0.8333, 0.1667, 0.4483], ["N", 0.1667, 0.6667, 0.4358], ["N", 0.3333, 1.0, 0.4358], ["N", 0.1667, 0.1667, 0.4358], ["N", 0.3333, 0.5, 0.4358], ["N", 0.5, 0.8333, 0.4358], ["N", 0.5, 0.3333, 0.4358], ["N", 0.6667, 0.6667, 0.4358], ["N", 0.8333, 1.0, 0.4358], ["N", 0.6667, 0.1667, 0.4358], ["N", 0.8333, 0.5, 0.4358], ["N", 0.0, 0.8333, 0.4358], ["N", 1.0, 0.3333, 0.4358], ["Ga", 0.1667, 0.6667, 0.3974], ["Ga", 0.3333, 1.0, 0.3974], ["Ga", 0.1667, 0.1667, 0.3974], ["Ga", 0.3333, 0.5, 0.3974], ["Ga", 0.5, 0.8333, 0.3974], ["Ga", 0.5, 0.3333, 0.3974], ["Ga", 0.6667, 0.6667, 0.3974], ["Ga", 0.8333, 1.0, 0.3974], ["Ga", 0.6667, 0.1667, 0.3974], ["Ga", 0.8333, 0.5, 0.3974], ["Ga", 0.0, 0.8333, 0.3974], ["Ga", 1.0, 0.3333, 0.3974], ["N", 0.0, 0.5, 0.3848], ["N", 0.1667, 0.8333, 0.3848], ["N", 0.0, 0.0, 0.3848], ["N", 0.1667, 0.3333, 0.3848], ["N", 0.3333, 0.6667, 0.3848], ["N", 0.3333, 0.1667, 0.3848], ["N", 0.5, 0.5, 0.3848], ["N", 0.6667, 0.8333, 0.3848], ["N", 0.5, 0.0, 0.3848], ["N", 0.6667, 0.3333, 0.3848], ["N", 0.8333, 0.6667, 0.3848], ["N", 0.8333, 0.1667, 0.3848], ["Ga", 0.0, 0.5, 0.3465], ["Ga", 0.1667, 0.8333, 0.3465], ["Ga", 0.0, 0.0, 0.3465], ["Ga", 0.1667, 0.3333, 0.3465], ["Ga", 0.3333, 0.6667, 0.3465], ["Ga", 0.3333, 0.1667, 0.3465], ["Ga", 0.5, 0.5, 0.3465], ["Ga", 0.6667, 0.8333, 0.3465], ["Ga", 0.5, 0.0, 0.3465], ["Ga", 0.6667, 0.3333, 0.3465], ["Ga", 0.8333, 0.6667, 0.3465], ["Ga", 0.8333, 0.1667, 0.3465], ["N", 0.1667, 0.6667, 0.3339], ["N", 0.3333, 1.0, 0.3339], ["N", 0.1667, 0.1667, 0.3339], ["N", 0.3333, 0.5, 0.3339], ["N", 0.5, 0.8333, 0.3339], ["N", 0.5, 0.3333, 0.3339], ["N", 0.6667, 0.6667, 0.3339], ["N", 0.8333, 1.0, 0.3339], ["N", 0.6667, 0.1667, 0.3339], ["N", 0.8333, 0.5, 0.3339], ["N", 0.0, 0.8333, 0.3339], ["N", 1.0, 0.3333, 0.3339], ["H", 0.3333, 1.0, 0.3139], ["H", 0.1667, 0.1667, 0.3139], ["H", 0.3333, 0.5, 0.3139], ["H", 0.5, 0.8333, 0.3139], ["H", 0.6667, 0.6667, 0.3139], ["H", 0.6667, 0.1667, 0.3139], ["H", 0.8333, 0.5, 0.3139], ["H", 0.0, 0.8333, 0.3139], ["H", 1.0, 0.3333, 0.3139], ["Ga", 0.0009, 0.5004, 0.0004], ["Ga", 0.1651, 0.8331, 0.9992], ["Ga", 0.0036, 0.0011, 0.0009], ["Ga", 0.169, 0.3343, 0.0017], ["Ga", 0.3324, 0.6713, 0.9988], ["Ga", 0.3359, 0.1702, 0.9996], ["Ga", 0.5043, 0.5006, 0.0005], ["Ga", 0.6653, 0.8307, 0.0005], ["Ga", 0.5047, 0.003, 0.999], ["Ga", 0.6662, 0.3328, 0.0001], ["Ga", 0.8345, 0.6694, 0.0], ["Ga", 0.8346, 0.1692, 0.001], ["N", 0.1662, 0.6681, 0.0129], ["N", 0.3345, 0.0005, 0.0109], ["N", 0.1691, 0.1669, 0.0136], ["N", 0.337, 0.5056, 0.0115], ["N", 0.4999, 0.8348, 0.0121], ["N", 0.5006, 0.3329, 0.0133], ["N", 0.6685, 0.667, 0.0137], ["N", 0.8342, 0.9999, 0.0118], ["N", 0.6676, 0.1681, 0.0135], ["N", 0.8335, 0.5008, 0.0118], ["N", 0.0011, 0.834, 0.0131], ["N", 0.0024, 0.3356, 0.013], ["Ga", 0.1669, 0.6672, 0.0507], ["Ga", 0.3336, 0.0001, 0.05], ["Ga", 0.1674, 0.1664, 0.0513], ["Ga", 0.3345, 0.5016, 0.0504], ["Ga", 0.4997, 0.8336, 0.0505], ["Ga", 0.5, 0.333, 0.051], ["Ga", 0.6672, 0.6666, 0.0512], ["Ga", 0.8335, 0.9998, 0.0506], ["Ga", 0.6663, 0.1668, 0.051], ["Ga", 0.8331, 0.5001, 0.0505], ["Ga", 0.0003, 0.8331, 0.0509], ["Ga", 0.0003, 0.3339, 0.0511], ["N", 0.0, 0.5, 0.0635], ["N", 0.1667, 0.8333, 0.0635], ["N", 0.0, 0.0, 0.0635], ["N", 0.1667, 0.3333, 0.0635], ["N", 0.3333, 0.6667, 0.0635], ["N", 0.3333, 0.1667, 0.0635], ["N", 0.5, 0.5, 0.0635], ["N", 0.6667, 0.8333, 0.0635], ["N", 0.5, 0.0, 0.0635], ["N", 0.6667, 0.3333, 0.0635], ["N", 0.8333, 0.6667, 0.0635], ["N", 0.8333, 0.1667, 0.0635], ["Ga", 0.0, 0.5, 0.1018], ["Ga", 0.1667, 0.8333, 0.1018], ["Ga", 0.0, 0.0, 0.1018], ["Ga", 0.1667, 0.3333, 0.1018], ["Ga", 0.3333, 0.6667, 0.1018], ["Ga", 0.3333, 0.1667, 0.1018], ["Ga", 0.5, 0.5, 0.1018], ["Ga", 0.6667, 0.8333, 0.1018], ["Ga", 0.5, 0.0, 0.1018], ["Ga", 0.6667, 0.3333, 0.1018], ["Ga", 0.8333, 0.6667, 0.1018], ["Ga", 0.8333, 0.1667, 0.1018], ["N", 0.1667, 0.6667, 0.1144], ["N", 0.3333, 1.0, 0.1144], ["N", 0.1667, 0.1667, 0.1144], ["N", 0.3333, 0.5, 0.1144], ["N", 0.5, 0.8333, 0.1144], ["N", 0.5, 0.3333, 0.1144], ["N", 0.6667, 0.6667, 0.1144], ["N", 0.8333, 1.0, 0.1144], ["N", 0.6667, 0.1667, 0.1144], ["N", 0.8333, 0.5, 0.1144], ["N", 0.0, 0.8333, 0.1144], ["N", 1.0, 0.3333, 0.1144], ["Ga", 0.1667, 0.6667, 0.1528], ["Ga", 0.3333, 1.0, 0.1528], ["Ga", 0.1667, 0.1667, 0.1528], ["Ga", 0.3333, 0.5, 0.1528], ["Ga", 0.5, 0.8333, 0.1528], ["Ga", 0.5, 0.3333, 0.1528], ["Ga", 0.6667, 0.6667, 0.1528], ["Ga", 0.8333, 1.0, 0.1528], ["Ga", 0.6667, 0.1667, 0.1528], ["Ga", 0.8333, 0.5, 0.1528], ["Ga", 0.0, 0.8333, 0.1528], ["Ga", 1.0, 0.3333, 0.1528], ["N", 0.0, 0.5, 0.1653], ["N", 0.1667, 0.8333, 0.1653], ["N", 0.0, 0.0, 0.1653], ["N", 0.1667, 0.3333, 0.1653], ["N", 0.3333, 0.6667, 0.1653], ["N", 0.3333, 0.1667, 0.1653], ["N", 0.5, 0.5, 0.1653], ["N", 0.6667, 0.8333, 0.1653], ["N", 0.5, 0.0, 0.1653], ["N", 0.6667, 0.3333, 0.1653], ["N", 0.8333, 0.6667, 0.1653], ["N", 0.8333, 0.1667, 0.1653], ["Ga", 0.0, 0.5, 0.2037], ["Ga", 0.1667, 0.8333, 0.2037], ["Ga", 0.0, 0.0, 0.2037], ["Ga", 0.1667, 0.3333, 0.2037], ["Ga", 0.3333, 0.6667, 0.2037], ["Ga", 0.3333, 0.1667, 0.2037], ["Ga", 0.5, 0.5, 0.2037], ["Ga", 0.6667, 0.8333, 0.2037], ["Ga", 0.5, 0.0, 0.2037], ["Ga", 0.6667, 0.3333, 0.2037], ["Ga", 0.8333, 0.6667, 0.2037], ["Ga", 0.8333, 0.1667, 0.2037], ["N", 0.1667, 0.6667, 0.2163], ["N", 0.3333, 1.0, 0.2163], ["N", 0.1667, 0.1667, 0.2163], ["N", 0.3333, 0.5, 0.2163], ["N", 0.5, 0.8333, 0.2163], ["N", 0.5, 0.3333, 0.2163], ["N", 0.6667, 0.6667, 0.2163], ["N", 0.8333, 1.0, 0.2163], ["N", 0.6667, 0.1667, 0.2163], ["N", 0.8333, 0.5, 0.2163], ["N", 0.0, 0.8333, 0.2163], ["N", 1.0, 0.3333, 0.2163], ["H", 0.3333, 1.0, 0.2363], ["H", 0.1667, 0.1667, 0.2363], ["H", 0.3333, 0.5, 0.2363], ["H", 0.5, 0.8333, 0.2363], ["H", 0.6667, 0.6667, 0.2363], ["H", 0.6667, 0.1667, 0.2363], ["H", 0.8333, 0.5, 0.2363], ["H", 0.0, 0.8333, 0.2363], ["H", 1.0, 0.3333, 0.2363], ["O", 0.8317, 0.6898, 0.5856], ["O", 0.5016, 0.0442, 0.774], ["O", 0.3324, 0.1909, 0.5866], ["O", 0.6606, 0.3878, 0.6733], ["O", 0.8196, 0.7925, 0.9217], ["O", 0.3261, 0.0569, 0.8884], ["O", 0.978, 0.313, 0.6292], ["Nb", 0.2443, 0.171, 0.8805], ["O", 0.9402, 0.9664, 0.5842], ["Nb", 0.5578, 0.9018, 0.7645], ["O", 0.2684, 0.3637, 0.6295], ["O", 0.6503, 0.3117, 0.9639], ["Nb", 0.5171, 0.3255, 0.9383], ["O", 0.5945, 0.0808, 0.6757], ["O", 0.1729, 0.5226, 0.9154], ["O", 0.0479, 0.4469, 0.8661], ["O", 0.9706, 0.9886, 0.8101], ["Nb", 0.1458, 0.6514, 0.9423], ["O", 0.108, 0.0041, 0.919], ["Ta", 0.0048, 0.3276, 0.9006], ["O", 0.815, 0.1783, 0.5857], ["O", 0.3699, 0.8463, 0.6312], ["O", 0.0188, 0.4727, 0.5893], ["Nb", 0.2419, 0.0047, 0.7024], ["O", 0.6669, 0.9402, 0.797], ["Nb", 0.2126, 0.7212, 0.7329], ["O", 0.3459, 0.5629, 0.869], ["O", 0.1713, 0.3068, 0.9665], ["O", 0.5359, 0.3666, 0.6327], ["O", 0.8392, 0.6999, 0.9642], ["Nb", 0.7705, 0.8869, 0.8185], ["O", 0.1348, 0.8125, 0.963], ["O", 0.6833, 0.6552, 0.6288], ["O", 0.5019, 0.9886, 0.5843], ["O", 0.0162, 0.5192, 0.9639], ["O", 0.7429, 0.9178, 0.8544], ["O", 0.5076, 0.8299, 0.884], ["O", 0.8451, 0.5018, 0.6283], ["O", 0.5421, 0.0262, 0.9635], ["O", 0.0285, 0.7051, 0.9208], ["O", 0.3505, 0.6783, 0.5876], ["Nb", 0.6236, 0.9326, 0.668], ["O", 0.1885, 0.3527, 0.5846], ["O", 0.493, 0.6426, 0.9225], ["O", 0.2158, 0.8326, 0.7709], ["O", 0.3004, 0.6907, 0.9635], ["O", 0.0377, 0.005, 0.9648], ["Nb", 0.38, 0.9264, 0.8796], ["O", 0.3039, 0.7887, 0.9103], ["O", 0.8639, 0.3212, 0.9197], ["O", 0.6881, 0.0304, 0.9164], ["O", 0.4585, 0.776, 0.6762], ["O", 0.1253, 0.7357, 0.6454], ["Nb", 0.141, 0.4303, 0.614], ["Nb", 0.1855, 0.4357, 0.8491], ["O", 0.1881, 0.6307, 0.6987], ["Ta", 0.6965, 0.0178, 0.8791], ["Nb", 0.2824, 0.5472, 0.781], ["O", 0.6438, 0.7857, 0.9655], ["Nb", 0.3942, 0.347, 0.608], ["O", 0.383, 0.0904, 0.6347], ["O", 0.3436, 0.1969, 0.9632], ["O", 0.6862, 0.9522, 0.7415], ["O", 0.1809, 0.8711, 0.5906], ["O", 0.3278, 0.2695, 0.9171], ["O", 0.396, 0.1677, 0.686], ["Nb", 0.8105, 0.3119, 0.6072], ["O", 0.0937, 0.0324, 0.8589], ["O", 0.2852, 0.3969, 0.7743], ["O", 0.2884, 0.8986, 0.6811], ["O", 0.6293, 0.909, 0.6321], ["O", 0.0775, 0.0034, 0.6926], ["O", 0.8264, 0.186, 0.9657], ["O", 0.5433, 0.4953, 0.9655], ["O", 0.8724, 0.9235, 0.6341], ["O", 0.8558, 0.7057, 0.6697], ["O", 0.1278, 0.821, 0.7223], ["Nb", 0.1669, 0.1768, 0.9432], ["O", 0.459, 0.7021, 0.7734], ["O", 0.3052, 0.0783, 0.7383], ["O", 0.2341, 0.5445, 0.8176], ["O", 0.3318, 0.2407, 0.8501], ["O", 0.709, 0.7127, 0.8146], ["Ta", 0.3717, 0.6598, 0.9008], ["O", 0.7019, 0.3505, 0.5846], ["Nb", 0.66, 0.6661, 0.9421], ["Ta", 0.9951, 0.8353, 0.9378], ["O", 0.3992, 0.8378, 0.7353], ["O", 0.2634, 0.0898, 0.8003], ["O", 0.627, 0.4922, 0.9214], ["O", 0.2828, 0.838, 0.8529], ["O", 0.23, 0.5665, 0.6424], ["Nb", 0.7977, 0.8176, 0.6027], ["O", 0.1593, 0.5671, 0.7563], ["O", 0.1643, 0.3009, 0.8784], ["O", 0.5607, 0.2077, 0.9205], ["O", 0.5719, 0.0687, 0.8665], ["O", 0.6782, 0.2158, 0.6327], ["Nb", 0.6854, 0.1572, 0.9424], ["O", 0.6431, 0.8233, 0.585], ["O", 0.7858, 0.9336, 0.6809], ["O", 0.0447, 0.2129, 0.9225], ["O", 0.4907, 0.4952, 0.5857], ["Nb", 0.2213, 0.9129, 0.6262], ["Ta", 0.4857, 0.8453, 0.6039], ["Nb", 0.1442, 0.1129, 0.8249], ["O", 0.1004, 0.9554, 0.6434], ["Nb", 0.2559, 0.7101, 0.6651], ["O", 0.1283, 0.271, 0.8258], ["Ta", 0.3222, 0.0184, 0.7717], ["Nb", 0.5342, 0.2073, 0.659], ["O", 0.8733, 0.1792, 0.8776], ["Nb", 0.7297, 0.5358, 0.6467], ["Nb", 0.9315, 0.8959, 0.6665]]}, "structure_after_r2scan": {"lattice_angstrom": [[9.567, 5.524, 0.0], [-9.567, 5.524, 0.0], [0.0, 0.0, 51.0]], "sites_fractional": [["Ga", 0.0027, 0.497, 0.553], ["Ga", 0.1678, 0.8377, 0.5533], ["Ga", 0.9955, 0.9976, 0.5502], ["Ga", 0.1656, 0.3325, 0.549], ["Ga", 0.333, 0.6646, 0.5504], ["Ga", 0.3325, 0.1681, 0.5504], ["Ga", 0.4995, 0.5, 0.5497], ["Ga", 0.6638, 0.8328, 0.5478], ["Ga", 0.5005, 0.0021, 0.5483], ["Ga", 0.6693, 0.3353, 0.5495], ["Ga", 0.8359, 0.6674, 0.5498], ["Ga", 0.831, 0.1662, 0.5498], ["N", 0.1662, 0.6686, 0.5399], ["N", 0.332, 0.0009, 0.5383], ["N", 0.1636, 0.1635, 0.5378], ["N", 0.3339, 0.5009, 0.5371], ["N", 0.4971, 0.8321, 0.5368], ["N", 0.501, 0.3338, 0.5376], ["N", 0.6668, 0.666, 0.5373], ["N", 0.8303, 0.0003, 0.537], ["N", 0.6656, 0.1673, 0.5367], ["N", 0.8396, 0.5026, 0.5382], ["N", 0.0036, 0.8346, 0.538], ["N", 0.9987, 0.3326, 0.5374], ["Ga", 0.1659, 0.667, 0.5005], ["Ga", 0.3322, 0.9998, 0.4997], ["Ga", 0.1661, 0.166, 0.4995], ["Ga", 0.3336, 0.5005, 0.4991], ["Ga", 0.4992, 0.8328, 0.4988], ["Ga", 0.5002, 0.3332, 0.4994], ["Ga", 0.6667, 0.6661, 0.4991], ["Ga", 0.8334, 0.0007, 0.499], ["Ga", 0.6669, 0.167, 0.4989], ["Ga", 0.8352, 0.5006, 0.4998], ["Ga", 0.0012, 0.8337, 0.4997], ["Ga", 0.9997, 0.3338, 0.4994], ["N", 0.0, 0.5, 0.4867], ["N", 0.1667, 0.8333, 0.4867], ["N", 0.0, 0.0, 0.4867], ["N", 0.1667, 0.3333, 0.4867], ["N", 0.3333, 0.6667, 0.4867], ["N", 0.3333, 0.1667, 0.4867], ["N", 0.5, 0.5, 0.4867], ["N", 0.6667, 0.8333, 0.4867], ["N", 0.5, 0.0, 0.4867], ["N", 0.6667, 0.3333, 0.4867], ["N", 0.8333, 0.6667, 0.4867], ["N", 0.8333, 0.1667, 0.4867], ["Ga", 0.0, 0.5, 0.4483], ["Ga", 0.1667, 0.8333, 0.4483], ["Ga", 0.0, 0.0, 0.4483], ["Ga", 0.1667, 0.3333, 0.4483], ["Ga", 0.3333, 0.6667, 0.4483], ["Ga", 0.3333, 0.1667, 0.4483], ["Ga", 0.5, 0.5, 0.4483], ["Ga", 0.6667, 0.8333, 0.4483], ["Ga", 0.5, 0.0, 0.4483], ["Ga", 0.6667, 0.3333, 0.4483], ["Ga", 0.8333, 0.6667, 0.4483], ["Ga", 0.8333, 0.1667, 0.4483], ["N", 0.1667, 0.6667, 0.4358], ["N", 0.3333, 1.0, 0.4358], ["N", 0.1667, 0.1667, 0.4358], ["N", 0.3333, 0.5, 0.4358], ["N", 0.5, 0.8333, 0.4358], ["N", 0.5, 0.3333, 0.4358], ["N", 0.6667, 0.6667, 0.4358], ["N", 0.8333, 1.0, 0.4358], ["N", 0.6667, 0.1667, 0.4358], ["N", 0.8333, 0.5, 0.4358], ["N", 0.0, 0.8333, 0.4358], ["N", 1.0, 0.3333, 0.4358], ["Ga", 0.1667, 0.6667, 0.3974], ["Ga", 0.3333, 1.0, 0.3974], ["Ga", 0.1667, 0.1667, 0.3974], ["Ga", 0.3333, 0.5, 0.3974], ["Ga", 0.5, 0.8333, 0.3974], ["Ga", 0.5, 0.3333, 0.3974], ["Ga", 0.6667, 0.6667, 0.3974], ["Ga", 0.8333, 1.0, 0.3974], ["Ga", 0.6667, 0.1667, 0.3974], ["Ga", 0.8333, 0.5, 0.3974], ["Ga", 0.0, 0.8333, 0.3974], ["Ga", 1.0, 0.3333, 0.3974], ["N", 0.0, 0.5, 0.3848], ["N", 0.1667, 0.8333, 0.3848], ["N", 0.0, 0.0, 0.3848], ["N", 0.1667, 0.3333, 0.3848], ["N", 0.3333, 0.6667, 0.3848], ["N", 0.3333, 0.1667, 0.3848], ["N", 0.5, 0.5, 0.3848], ["N", 0.6667, 0.8333, 0.3848], ["N", 0.5, 0.0, 0.3848], ["N", 0.6667, 0.3333, 0.3848], ["N", 0.8333, 0.6667, 0.3848], ["N", 0.8333, 0.1667, 0.3848], ["Ga", 0.0, 0.5, 0.3465], ["Ga", 0.1667, 0.8333, 0.3465], ["Ga", 0.0, 0.0, 0.3465], ["Ga", 0.1667, 0.3333, 0.3465], ["Ga", 0.3333, 0.6667, 0.3465], ["Ga", 0.3333, 0.1667, 0.3465], ["Ga", 0.5, 0.5, 0.3465], ["Ga", 0.6667, 0.8333, 0.3465], ["Ga", 0.5, 0.0, 0.3465], ["Ga", 0.6667, 0.3333, 0.3465], ["Ga", 0.8333, 0.6667, 0.3465], ["Ga", 0.8333, 0.1667, 0.3465], ["N", 0.1667, 0.6667, 0.3339], ["N", 0.3333, 1.0, 0.3339], ["N", 0.1667, 0.1667, 0.3339], ["N", 0.3333, 0.5, 0.3339], ["N", 0.5, 0.8333, 0.3339], ["N", 0.5, 0.3333, 0.3339], ["N", 0.6667, 0.6667, 0.3339], ["N", 0.8333, 1.0, 0.3339], ["N", 0.6667, 0.1667, 0.3339], ["N", 0.8333, 0.5, 0.3339], ["N", 0.0, 0.8333, 0.3339], ["N", 1.0, 0.3333, 0.3339], ["H", 0.3333, 1.0, 0.3139], ["H", 0.1667, 0.1667, 0.3139], ["H", 0.3333, 0.5, 0.3139], ["H", 0.5, 0.8333, 0.3139], ["H", 0.6667, 0.6667, 0.3139], ["H", 0.6667, 0.1667, 0.3139], ["H", 0.8333, 0.5, 0.3139], ["H", 0.0, 0.8333, 0.3139], ["H", 1.0, 0.3333, 0.3139], ["Ga", 0.9998, 0.4991, 0.0], ["Ga", 0.1641, 0.8316, 0.999], ["Ga", 0.0025, 0.9993, 0.001], ["Ga", 0.1685, 0.3336, 0.0017], ["Ga", 0.3314, 0.67, 0.9986], ["Ga", 0.3352, 0.1687, 0.0], ["Ga", 0.5036, 0.4991, 0.0006], ["Ga", 0.6636, 0.8287, 0.0001], ["Ga", 0.5034, 0.0015, 0.9991], ["Ga", 0.6651, 0.331, 0.9999], ["Ga", 0.8334, 0.6681, 0.9999], ["Ga", 0.8333, 0.1675, 0.0007], ["N", 0.1652, 0.6668, 0.0126], ["N", 0.3333, 0.9988, 0.011], ["N", 0.1681, 0.1658, 0.0136], ["N", 0.3367, 0.5047, 0.0114], ["N", 0.4989, 0.8332, 0.0119], ["N", 0.5003, 0.3319, 0.0133], ["N", 0.668, 0.6659, 0.0135], ["N", 0.833, 0.998, 0.0116], ["N", 0.6668, 0.1669, 0.0134], ["N", 0.8327, 0.4996, 0.0116], ["N", 0.0004, 0.8325, 0.0129], ["N", 0.0013, 0.3343, 0.0127], ["Ga", 0.1667, 0.667, 0.0507], ["Ga", 0.3333, 0.9997, 0.0501], ["Ga", 0.1672, 0.1663, 0.0513], ["Ga", 0.3345, 0.5017, 0.0504], ["Ga", 0.4996, 0.8334, 0.0504], ["Ga", 0.5001, 0.333, 0.0511], ["Ga", 0.6672, 0.6666, 0.0511], ["Ga", 0.8331, 0.9995, 0.0505], ["Ga", 0.6662, 0.1667, 0.051], ["Ga", 0.833, 0.5, 0.0504], ["Ga", 0.0002, 0.8329, 0.0509], ["Ga", 1.0, 0.3337, 0.051], ["N", 0.0, 0.5, 0.0635], ["N", 0.1667, 0.8333, 0.0635], ["N", 0.0, 0.0, 0.0635], ["N", 0.1667, 0.3333, 0.0635], ["N", 0.3333, 0.6667, 0.0635], ["N", 0.3333, 0.1667, 0.0635], ["N", 0.5, 0.5, 0.0635], ["N", 0.6667, 0.8333, 0.0635], ["N", 0.5, 0.0, 0.0635], ["N", 0.6667, 0.3333, 0.0635], ["N", 0.8333, 0.6667, 0.0635], ["N", 0.8333, 0.1667, 0.0635], ["Ga", 0.0, 0.5, 0.1018], ["Ga", 0.1667, 0.8333, 0.1018], ["Ga", 0.0, 0.0, 0.1018], ["Ga", 0.1667, 0.3333, 0.1018], ["Ga", 0.3333, 0.6667, 0.1018], ["Ga", 0.3333, 0.1667, 0.1018], ["Ga", 0.5, 0.5, 0.1018], ["Ga", 0.6667, 0.8333, 0.1018], ["Ga", 0.5, 0.0, 0.1018], ["Ga", 0.6667, 0.3333, 0.1018], ["Ga", 0.8333, 0.6667, 0.1018], ["Ga", 0.8333, 0.1667, 0.1018], ["N", 0.1667, 0.6667, 0.1144], ["N", 0.3333, 1.0, 0.1144], ["N", 0.1667, 0.1667, 0.1144], ["N", 0.3333, 0.5, 0.1144], ["N", 0.5, 0.8333, 0.1144], ["N", 0.5, 0.3333, 0.1144], ["N", 0.6667, 0.6667, 0.1144], ["N", 0.8333, 1.0, 0.1144], ["N", 0.6667, 0.1667, 0.1144], ["N", 0.8333, 0.5, 0.1144], ["N", 0.0, 0.8333, 0.1144], ["N", 1.0, 0.3333, 0.1144], ["Ga", 0.1667, 0.6667, 0.1528], ["Ga", 0.3333, 1.0, 0.1528], ["Ga", 0.1667, 0.1667, 0.1528], ["Ga", 0.3333, 0.5, 0.1528], ["Ga", 0.5, 0.8333, 0.1528], ["Ga", 0.5, 0.3333, 0.1528], ["Ga", 0.6667, 0.6667, 0.1528], ["Ga", 0.8333, 1.0, 0.1528], ["Ga", 0.6667, 0.1667, 0.1528], ["Ga", 0.8333, 0.5, 0.1528], ["Ga", 0.0, 0.8333, 0.1528], ["Ga", 1.0, 0.3333, 0.1528], ["N", 0.0, 0.5, 0.1653], ["N", 0.1667, 0.8333, 0.1653], ["N", 0.0, 0.0, 0.1653], ["N", 0.1667, 0.3333, 0.1653], ["N", 0.3333, 0.6667, 0.1653], ["N", 0.3333, 0.1667, 0.1653], ["N", 0.5, 0.5, 0.1653], ["N", 0.6667, 0.8333, 0.1653], ["N", 0.5, 0.0, 0.1653], ["N", 0.6667, 0.3333, 0.1653], ["N", 0.8333, 0.6667, 0.1653], ["N", 0.8333, 0.1667, 0.1653], ["Ga", 0.0, 0.5, 0.2037], ["Ga", 0.1667, 0.8333, 0.2037], ["Ga", 0.0, 0.0, 0.2037], ["Ga", 0.1667, 0.3333, 0.2037], ["Ga", 0.3333, 0.6667, 0.2037], ["Ga", 0.3333, 0.1667, 0.2037], ["Ga", 0.5, 0.5, 0.2037], ["Ga", 0.6667, 0.8333, 0.2037], ["Ga", 0.5, 0.0, 0.2037], ["Ga", 0.6667, 0.3333, 0.2037], ["Ga", 0.8333, 0.6667, 0.2037], ["Ga", 0.8333, 0.1667, 0.2037], ["N", 0.1667, 0.6667, 0.2163], ["N", 0.3333, 1.0, 0.2163], ["N", 0.1667, 0.1667, 0.2163], ["N", 0.3333, 0.5, 0.2163], ["N", 0.5, 0.8333, 0.2163], ["N", 0.5, 0.3333, 0.2163], ["N", 0.6667, 0.6667, 0.2163], ["N", 0.8333, 1.0, 0.2163], ["N", 0.6667, 0.1667, 0.2163], ["N", 0.8333, 0.5, 0.2163], ["N", 0.0, 0.8333, 0.2163], ["N", 1.0, 0.3333, 0.2163], ["H", 0.3333, 1.0, 0.2363], ["H", 0.1667, 0.1667, 0.2363], ["H", 0.3333, 0.5, 0.2363], ["H", 0.5, 0.8333, 0.2363], ["H", 0.6667, 0.6667, 0.2363], ["H", 0.6667, 0.1667, 0.2363], ["H", 0.8333, 0.5, 0.2363], ["H", 0.0, 0.8333, 0.2363], ["H", 1.0, 0.3333, 0.2363], ["O", 0.8296, 0.6837, 0.5855], ["O", 0.478, 0.0013, 0.7746], ["O", 0.3324, 0.1845, 0.5864], ["O", 0.6566, 0.3771, 0.6734], ["O", 0.8153, 0.7873, 0.9213], ["O", 0.3234, 0.0439, 0.8907], ["O", 0.9723, 0.3045, 0.629], ["Nb", 0.2248, 0.1414, 0.8832], ["O", 0.9376, 0.9603, 0.5845], ["Nb", 0.5425, 0.8702, 0.7633], ["O", 0.2635, 0.3525, 0.6291], ["O", 0.6472, 0.3066, 0.9639], ["Nb", 0.5148, 0.3195, 0.9385], ["O", 0.5878, 0.0667, 0.6749], ["O", 0.1659, 0.5119, 0.9151], ["O", 0.0395, 0.4272, 0.8656], ["O", 0.9619, 0.956, 0.8125], ["Nb", 0.1428, 0.6479, 0.9422], ["O", 0.1033, 0.0006, 0.9182], ["Ta", 0.9993, 0.3166, 0.9008], ["O", 0.8137, 0.173, 0.5854], ["O", 0.3667, 0.8422, 0.6312], ["O", 0.017, 0.4679, 0.5891], ["Nb", 0.2346, 0.991, 0.7025], ["O", 0.6687, 0.9081, 0.7926], ["Nb", 0.1885, 0.6972, 0.7323], ["O", 0.336, 0.5512, 0.8682], ["O", 0.1739, 0.3088, 0.9665], ["O", 0.5328, 0.3585, 0.6333], ["O", 0.8369, 0.6951, 0.9638], ["Nb", 0.7619, 0.8592, 0.8181], ["O", 0.1328, 0.8089, 0.9627], ["O", 0.6829, 0.6441, 0.6284], ["O", 0.5031, 0.9829, 0.5846], ["O", 0.0123, 0.5145, 0.9635], ["O", 0.7306, 0.904, 0.8527], ["O", 0.5036, 0.8168, 0.8843], ["O", 0.8416, 0.4905, 0.6286], ["O", 0.535, 0.0192, 0.9635], ["O", 0.0262, 0.7031, 0.9205], ["O", 0.3502, 0.6745, 0.5872], ["Nb", 0.6137, 0.9154, 0.6693], ["O", 0.1836, 0.3449, 0.5843], ["O", 0.4863, 0.6283, 0.9221], ["O", 0.1858, 0.8027, 0.7692], ["O", 0.297, 0.6852, 0.963], ["O", 0.036, 0.0009, 0.9648], ["Nb", 0.3798, 0.9184, 0.88], ["O", 0.2972, 0.7748, 0.9097], ["O", 0.8577, 0.3108, 0.9193], ["O", 0.6791, 0.0203, 0.9166], ["O", 0.4447, 0.7603, 0.6765], ["O", 0.1192, 0.7228, 0.6431], ["Nb", 0.1357, 0.4211, 0.6136], ["Nb", 0.1766, 0.4132, 0.849], ["O", 0.1672, 0.614, 0.6971], ["Ta", 0.6917, 0.0029, 0.8791], ["Nb", 0.2587, 0.5166, 0.7793], ["O", 0.6401, 0.7803, 0.9651], ["Nb", 0.3926, 0.3381, 0.6083], ["O", 0.375, 0.0861, 0.635], ["O", 0.3413, 0.1916, 0.9636], ["O", 0.6532, 0.9186, 0.737], ["O", 0.1811, 0.8659, 0.59], ["O", 0.3226, 0.2603, 0.9178], ["O", 0.3967, 0.1521, 0.6873], ["Nb", 0.806, 0.3031, 0.6076], ["O", 0.0717, 0.0083, 0.8619], ["O", 0.2586, 0.3655, 0.7721], ["O", 0.273, 0.8842, 0.6793], ["O", 0.6208, 0.8908, 0.6335], ["O", 0.0777, 0.0004, 0.6916], ["O", 0.8213, 0.1765, 0.9653], ["O", 0.5405, 0.4914, 0.9654], ["O", 0.8636, 0.915, 0.6347], ["O", 0.8554, 0.6984, 0.6696], ["O", 0.1141, 0.8067, 0.7204], ["Nb", 0.1664, 0.1743, 0.9443], ["O", 0.4368, 0.6708, 0.7717], ["O", 0.2933, 0.0568, 0.739], ["O", 0.2157, 0.5104, 0.8162], ["O", 0.3121, 0.1987, 0.8514], ["O", 0.6965, 0.6834, 0.816], ["Ta", 0.3639, 0.645, 0.9004], ["O", 0.6994, 0.3435, 0.5847], ["Nb", 0.655, 0.6595, 0.9419], ["Ta", 0.9903, 0.8306, 0.9377], ["O", 0.3731, 0.809, 0.7343], ["O", 0.249, 0.058, 0.8011], ["O", 0.6254, 0.4859, 0.9214], ["O", 0.2821, 0.837, 0.8529], ["O", 0.2277, 0.5592, 0.641], ["Nb", 0.796, 0.8111, 0.603], ["O", 0.1374, 0.5399, 0.7551], ["O", 0.1616, 0.2858, 0.8782], ["O", 0.556, 0.2005, 0.9206], ["O", 0.5717, 0.0587, 0.8665], ["O", 0.6706, 0.2034, 0.6323], ["Nb", 0.6792, 0.1472, 0.9423], ["O", 0.6422, 0.8183, 0.5853], ["O", 0.777, 0.9165, 0.6815], ["O", 0.0433, 0.2069, 0.9231], ["O", 0.4866, 0.4863, 0.5859], ["Nb", 0.2173, 0.9048, 0.6258], ["Ta", 0.483, 0.8385, 0.6044], ["Nb", 0.1371, 0.0853, 0.8274], ["O", 0.089, 0.939, 0.6421], ["Nb", 0.2457, 0.6984, 0.6647], ["O", 0.1207, 0.2425, 0.8265], ["Ta", 0.3028, 0.9873, 0.772], ["Nb", 0.5289, 0.1965, 0.6592], ["O", 0.8702, 0.1613, 0.8786], ["Nb", 0.7281, 0.5267, 0.6472], ["Nb", 0.9266, 0.8875, 0.6668]]}, "definitions": "The barrier for holes is the channel's valence edge less the insulator's, and that for electrons is the insulator's conduction edge less the channel's. By our own rule, the glass's valence edge passes over one filled level for every 20 anions, which in oxides usually puts it 0.2 to 0.7 eV under the highest, and with nitrogen can put it further. Its conduction edge passes over up to as many empty levels that are spread over fewer than ten atoms.", "run_times": ["r²SCAN and HSE06 on the channel's crystal (4 atoms): 11 s on 16 vCPUs (Intel Xeon).", "melt, quench and vibrations of the glass with PET-MAD, 6 runs (105 atoms): 850 to 2,890 s each on 4 vCPUs (AMD EPYC, Intel Xeon).", "r²SCAN relaxation of the glass in the DFT code, 6 runs (105 atoms): 214 to 764 s each on 16 vCPUs (AMD EPYC, Intel Xeon).", "levels of the glass in the DFT code, once with HSE06 and twice with dielectric-dependent PBE0, 6 runs (105 atoms): 308 to 757 s each on 16 vCPUs (AMD EPYC, Intel Xeon).", "melt and quench of the insulator on the channel with PET-MAD, 10 runs (282 atoms): 651 to 2,253 s each on 16 vCPUs (AMD EPYC, Intel Xeon).", "r²SCAN relaxation of the stack in the DFT code, 10 runs (372 atoms): 413 to 1,036 s each on 16 vCPUs (AMD EPYC, Intel Xeon)."]}